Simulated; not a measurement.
{"formula": "K3TbSi3O8(OH)2", "space_group": "Pnma", "property": "band gap", "method": {"name": "HSE06, without phonons or spin–orbit coupling", "program": "our DFT code"}, "notes": ["Real 4f levels can lie within the gap, and absorb light below it.", "The remaining notes are on the crystal's structure and ground state.", "Tb is calculated as trivalent, with its 4f electrons held in the core, so their moment and levels are left out. Its PAW file is pslibrary's, regenerated with an added f projector that was set by agreement with VASP."], "values": {"band_gap_eV": 6.5, "gap_type": "direct", "valence_top_at": "Γ", "conduction_bottom_at": "Γ", "least_direct_gap_eV": 6.5}, "structure": {"cell": {"a": 13.219, "b": 13.505, "c": 5.892}, "sites": [["K", "4c", 0.1267, 0.25, 0.0773], ["K", "8d", 0.1373, 0.017, 0.4162], ["Tb", "4c", 0.4587, 0.25, 0.9174], ["H", "8d", 0.0722, 0.0621, 0.8892], ["Si", "4c", 0.2478, 0.25, 0.5824], ["Si", "8d", 0.0986, 0.6021, 0.9155], ["O", "4c", 0.1273, 0.25, 0.5678], ["O", "4c", 0.294, 0.25, 0.8326], ["O", "8d", 0.0313, 0.6291, 0.136], ["O", "8d", 0.043, 0.6279, 0.6809], ["O", "8d", 0.1313, 0.0174, 0.9174], ["O", "8d", 0.2115, 0.6532, 0.9344]], "relaxed_in": "r²SCAN", "starting_structure": "a measured one from the Crystallography Open Database"}, "ground_state": {"method": "r²SCAN", "program": "our DFT code", "energy_above_hull_meV_per_atom": 0, "band_gap_eV": 5.46, "magnetic_order_without_4f_moments": "none"}, "notes_on_the_results": {"notes": ["The remaining notes are on the crystal's structure and ground state.", "Tb's filled 4f level can really lie above the anions' bands, and narrow the gap greatly. Tb₂O₃'s measured optical gap is 3.8 eV (quoted by Gillen et al., arXiv:1208.0503), while in our test HSE06 gave 5.1 with Tb's 4f shell frozen."], "on_the_method": {"known_error": "In our tests on 19 crystals other than halides to which it gave over 6 eV, HSE06 missed the measured gap, mostly an edge of absorption, by 0.65 eV on average, and was usually too narrow."}}, "run_times": {"this_property": ["Our DFT code, HSE06 single point with band energies (76 atoms, 6 k-points, bands at 6 k-points): 9.8 min on 32 vCPUs (AMD EPYC)."]}}